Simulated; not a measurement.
{"formula": "SrPd4Ag2", "space_group": "I4/mmm", "property": "relaxed structure and formation energy", "method": {"name": "r²SCAN", "program": "dft", "known_error": "On alloys and other crystals with few anions or none in our tests, it missed measured formation enthalpies by 0.05 eV per atom and volumes by 1.5% on average. Its competing phases and elements may have used any of our builds. Put on one zero, their energies agreed within 0.13 meV per atom in nine of ten, but about one magnetic run in fifty ended in another state."}, "notes": ["A learned potential took the relaxation's first steps, and DFT finished it. No distortion of lower symmetry was looked for, except any that an order of spins or orbitals brings, so the crystal may be unstable against one.", "The hull is built from a list of measured and predicted phases of these elements, in the same method. Most of those were relaxed by a learned potential and then loosely by DFT, which in a few left the potential's cell as it was.", "In our tests the cohesive energies of 22 transition metals missed by 0.4 eV per atom on average, and a compound carries its elements' errors in proportion.", "The states at the Fermi level are averaged over about 0.1 eV.", "The formation energy is relative to fcc Sr (ferromagnetic in r²SCAN, unlike the real metal; the moments lower that metal by about 8 meV per Sr atom), fcc Pd (ferromagnetic in r²SCAN, unlike the real metal; the moments lower that metal by about 10 meV per Pd atom) and fcc Ag.", "Our list of phases has no other structure of this formula, so none was compared."], "values": {"formation_energy_eV_per_atom": -0.275, "energy_above_hull_meV_per_atom": 66, "cohesive_energy_eV_per_atom": 3.69, "band_gap_eV": 0.0, "states_at_fermi_level_per_eV_per_atom": 0.3, "unenhanced_sommerfeld_coefficient_mJ_per_K2_per_mol_of_atoms": 0.72, "density_g_per_cm3": 9.43, "volume_Å3_per_atom": 18.34, "magnetic_order": "none", "dimensions_of_bonding": 3, "is_polar": false, "nearest_neighbours_Å": {"Ag–Ag": 2.68, "Pd–Pd": 2.72, "Sr–Pd": 2.96}, "neighbours": {"Sr": "12 Pd (4 at 2.96 and 8 at 3.30 Å)", "Pd": "4 Pd (2 at 2.72 and 2 at 2.88 Å), 4 Ag at 2.84 Å and 3 Sr (1 at 2.96 and 2 at 3.30 Å)", "Ag": "2 Ag at 2.68 Å and 8 Pd at 2.84 Å"}, "shortest_distances_of_other_pairs_Å": {"Sr–Ag": 3.71}, "lowest_mixture_of_other_formulas": [{"formula": "Sr2Pd7", "space_group": "R-3m", "share_of_atoms": 0.429, "formation_energy_eV_per_atom": -0.489, "structure_is_from": "Alexandria"}, {"formula": "PdAg3", "space_group": "P4/mmm", "share_of_atoms": 0.381, "formation_energy_eV_per_atom": -0.075, "structure_is_by_analogy": true}, {"formula": "SrPd3", "space_group": "R-3m", "share_of_atoms": 0.191, "formation_energy_eV_per_atom": -0.54, "structure_is_from": "Alexandria"}], "energy_above_that_mixture_meV_per_atom": 66}, "structure": {"cell": {"a": 6.916, "c": 5.367}, "sites": [["Sr", "2a", 0, 0, 0], ["Pd", "8h", 0.3031, 0.3031, 0], ["Ag", "4d", 0, 0.5, 0.25]], "relaxed_in": "r²SCAN", "before_relaxation": {"source": "a calculated one from the Alexandria database", "space_group": "I4/mmm", "cell": {"a": 7.008, "c": 5.407}, "sites": [["Sr", "2a", 0, 0, 0], ["Pd", "8h", 0.3038, 0.3038, 0], ["Ag", "4d", 0, 0.5, 0.25]]}}, "notes_on_the_results": {"notes": ["No lower state came from starting with parallel spins."]}, "run_times": {"relaxation_and_ground_state": ["The learned potential PET-MAD, first guess at the structure, which DFT may not use (7 atoms): 16 s on 4 vCPUs (AMD EPYC).", "r²SCAN single point, 5 runs (7 atoms): from 8 s (96 k-points, spin-polarised) to 16 s (9×9×9 k-mesh) on 4 vCPUs (AMD EPYC), summing to 57 s.", "r²SCAN relaxation (7 atoms, 7×7×7 k-mesh, 5 steps): 16 s on 4 vCPUs (AMD EPYC).", "r²SCAN single point with band energies (7 atoms, 320 k-points, bands at 150 k-points): 21 s on 4 vCPUs (AMD EPYC).", "Together these used 7.3 vCPU-minutes."]}}